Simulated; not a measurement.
{"formula": "GaP", "crystal": "GaP", "space_group": "F-43m", "property": "how much a point defect lowers the lattice thermal conductivity", "of": {"defect": "Ge on Ga's site", "site": "4a (0, 0, 0)", "charge": 1, "unpaired_electrons": 0, "guest's_distance_from_that_site_in_r²SCAN_Å": 0.0, "masses_amu": {"Ge": 72.6, "Ga": 69.7}, "1e20_per_cm3_as_percent_of_the_atoms": 0.2}, "series": ["Defects on Ga's site in GaP, at a charge of +1, as scatterers of heat", "Ge on Ga's site in GaP, at each charge, as a scatterer of heat", "Ge on Ga's site in different crystals, at a charge of +1, as a scatterer of heat"], "method": {"programs": "VASP 6.6.1 for the forces, phono3py 4.13 for three-phonon scattering and the Boltzmann equation, FourPhonon 1.3 for four-phonon scattering, and our own scripts for the sum over the three lowest branches, isotope scattering (by Tamura's formula), relaxations, force constants and T-matrix", "steps": ["The defect's spin and starting structure were taken from a separate search of ours in VASP, among several structures.", "It was relaxed in r²SCAN in supercells of 64 and 216 sites, and from r²SCAN's structure in HSE06 and in PBEsol in 64, each at that method's own lattice constants, in a uniform background charge. Since one k-point can distort a defect in the small supercell, r²SCAN relaxed it there with 4 symmetric ones, and the force that one alone then leaves was taken out of the other two methods' relaxations. Its distances and stretching constants are given for the large supercell in r²SCAN, and for the small one in the other two.", "In each of those, force constants were calculated for the guest and its first neighbours, and for any far-moved or spin-bearing atoms and their neighbours, by moves of ±0.02 Å, with symmetry used for equivalent atoms. In r²SCAN's small supercell that was done for the nearest 17 atoms, out to about the second neighbours, and every method takes the outer ones' part from there. HSE06 and PBEsol take the change from the small supercell to the large one from r²SCAN. Further out, to about 11 Å, the change in the force constants comes from the defect's strain and the pure crystal's third-order constants.", "Each phonon's rate of scattering is the T-matrix's, which holds to all orders for one defect in an endless crystal (after Mingo and others, 2010). It's averaged over the defect's orientations, multiplied by the concentration, and added to the phonon's other rates. A rate that is given for a frequency is a weighted mean over the phonons within about 12% of it, each scaled to it as the fourth power (or within about 20% and as the square, for the pure crystal's). So near a sharp resonance it can be far from the rate at that very frequency. Mass and bonds interfere, so their separate parts don't add up to the whole. A resonance here is a frequency at which one scattering channel's phase shift rises through an odd multiple of π/2, where that channel scatters as strongly as it can. It may be sharp or very broad, and is counted only if the shift goes on by at least 0.1π before it falls back. The shifts are found with the crystal's spectrum smoothed over about 0.2% of its highest frequency, so a resonance that needs a sharper feature of that spectrum, such as a flat band's edge, isn't counted. In 200 tests on coarser grids of frequencies and wavevectors, 96% gave the same result within 3%. In the others the lowest resonance moved by up to 60%, or was found on only one grid.", "The pure crystal was relaxed in each method, at 0 K and with no thermal expansion. HSE06's was relaxed in r²SCAN with the hybrid's change in the forces and stress added, as found in a supercell of 64 atoms.", "Its harmonic force constants come from moving each atom by ±0.02 Å, in r²SCAN in a supercell of 216 atoms. HSE06's and PBEsol's are those, plus the method's own difference from r²SCAN in 64 atoms. Each supercell has one k-point, away from Γ, and a cutoff of 420 eV. The host's Ga has its d shell in the PAW core. The dipoles' long-range part has VASP's Born charges in PBEsol, and the electronic permittivity in r²SCAN from our DFT code. It's multiplied by 1.02 in HSE06 and 0.89 in PBEsol, as fitted to their distant force constants.", "Its third- and fourth-order constants were fitted to the forces in small, randomly shaken supercells, in r²SCAN and in PBEsol. HSE06 has no fit of its own. It takes r²SCAN's, with the third order multiplied by 1.01, the ratio of the two methods' cubic forces in one shaken supercell.", "The conductivity is the lattice's alone, with three-phonon, four-phonon and natural isotope scattering, and is a mean over directions unless one is named. Relaxation times were summed over a mesh of 29,791 wavevectors, except in the three lowest branches, which our own script summed over 6,000 distinct ones that crowd towards Γ. There the three- and four-phonon rates are interpolated, with the three-phonon ones near Γ calculated on meshes two and four times as fine. For longer waves than were calculated, both are taken to fall as the square of the frequency. What the full solution of the Boltzmann equation adds to the relaxation times' result was taken from a mesh of 9,261 wavevectors, and the tunnelling between branches was added."], "known_error": "This method missed our pass mark against measurements at 300 K. For 11 impurities that give few free carriers, r²SCAN's added thermal resistivity is typically off by a factor of 1.6, either way, where the mark was 1.5. The worst three are off by 2.5 to 3, and the conductivity itself typically by 22%. Of 21 pairs of their samples that differ clearly, 15 are in the right order. A twelfth impurity gave no result. It's much worse for dopants that give free carriers. For five in Si, 3C-SiC and GaN, the measured added resistivity is typically four times r²SCAN's, and can be far more, probably because the carriers' own scattering is left out. So these values aren't those of a crystal with that many free carriers. The change in the force constants is cut off beyond the nearest atoms, in every method alike. Against r²SCAN's own forces for a frozen sound wave, on ten dopants, that put the bonds' part of the scattering off by about 10% in the middle of the acoustic band, and by a typical factor of 1.5 (2.7 at worst) at the lowest frequencies tested, either way. Against published calculations of 12 defects, r²SCAN's added resistivity is within 40% for nine. For three shallow dopants it's about two to four times smaller than theirs, which we haven't explained."}, "results": {"r²SCAN": {"mean_conductivity_at_300_K_without_free_carriers_W_per_m_K": {"pure": 103, "1e17 per cm³": 103, "1e18 per cm³": 103, "1e19 per cm³": 102, "1e20 per cm³": 95.0, "1e21 per cm³": 65.7}, "defects_per_cm3_that_lower_it_by": {"a tenth": 1.4e+20, "half": "over 1e21"}, "with_1e20_defects_per_cm3": {"fall_at_300_K_percent": 7.5, "added_thermal_resistivity_at_300_K_m_K_per_kW": 0.78, "conductivity_at_300_K_with_part_of_the_scattering_W_per_m_K": {"the change of mass alone": 102, "the change of the bonds alone": 94.2}, "other_conductivities_W_per_m_K": {"at 200 K": {"pure": 173, "with_defects": 155}, "at 400 K": {"pure": 71.1, "with_defects": 67.2}, "at 600 K": {"pure": 42.1, "with_defects": 40.7}, "with boundaries that limit free paths to 20 nm, at 300 K": {"pure": 8.03, "with_defects": 7.72}, "with boundaries that limit free paths to 100 nm, at 300 K": {"pure": 22.3, "with_defects": 20.9}, "with boundaries that limit free paths to 1000 nm, at 300 K": {"pure": 58.9, "with_defects": 54.2}}, "below_which_half_of_the_heat_is_carried_by_relaxation_times_at_300_K": {"frequency_THz": {"pure": 2.1}, "free_path_nm": {"pure": 770}}, "mean_scattering_rates_of_phonons_at_300_K_per_ns": {"0.5 THz": {"by_the_defects": 0.00053, "by_their_mass_alone": 1.6e-05, "by_their_bonds_alone": 0.00052, "in_the_pure_crystal": 0.77}, "1 THz": {"by_the_defects": 0.0086, "by_their_mass_alone": 0.00029, "by_their_bonds_alone": 0.0087, "in_the_pure_crystal": 5.0}, "1.5 THz": {"by_the_defects": 0.046, "by_their_mass_alone": 0.0019, "by_their_bonds_alone": 0.049, "in_the_pure_crystal": 3.6}, "2 THz": {"by_the_defects": 0.24, "by_their_mass_alone": 0.0093, "by_their_bonds_alone": 0.27, "in_the_pure_crystal": 3.9}, "3 THz": {"by_the_defects": 6.1, "by_their_mass_alone": 0.16, "by_their_bonds_alone": 6.9, "in_the_pure_crystal": 28}, "4 THz": {"by_the_defects": 7.1, "by_their_mass_alone": 0.17, "by_their_bonds_alone": 9.0, "in_the_pure_crystal": 160}}}, "lowest_resonance": "none up to 4.2 THz, below which over 90% of the pure crystal's heat is carried", "the_guest's_neighbours": [{"to": "4 P", "distance_Å": 2.35, "stretching_constant_eV_per_Å2": 7.0}], "Ga's_neighbours_in_the_pure_crystal": [{"to": "4 P", "distance_Å": 2.37, "stretching_constant_eV_per_Å2": 6.4}], "principal_stiffnesses_against_moving_that_atom_alone_eV_per_Å2": {"Ge": [13.2, 13.2, 13.2], "Ga in the pure crystal": [10.9, 10.9, 10.9]}}, "HSE06": {"mean_conductivity_at_300_K_without_free_carriers_W_per_m_K": {"pure": 113, "1e17 per cm³": 113, "1e18 per cm³": 113, "1e19 per cm³": 112, "1e20 per cm³": 104, "1e21 per cm³": 70.4}, "defects_per_cm3_that_lower_it_by": {"a tenth": 1.3e+20, "half": "over 1e21"}, "with_1e20_defects_per_cm3": {"fall_at_300_K_percent": 8.2, "added_thermal_resistivity_at_300_K_m_K_per_kW": 0.79, "conductivity_at_300_K_with_part_of_the_scattering_W_per_m_K": {"the change of mass alone": 113, "the change of the bonds alone": 103}, "other_conductivities_W_per_m_K": {"at 200 K": {"pure": 189, "with_defects": 168}, "at 400 K": {"pure": 78.3, "with_defects": 73.5}, "at 600 K": {"pure": 46.7, "with_defects": 45.0}, "with boundaries that limit free paths to 20 nm, at 300 K": {"pure": 8.41, "with_defects": 8.05}, "with boundaries that limit free paths to 100 nm, at 300 K": {"pure": 23.6, "with_defects": 22.0}, "with boundaries that limit free paths to 1000 nm, at 300 K": {"pure": 63.2, "with_defects": 57.8}}, "below_which_half_of_the_heat_is_carried_by_relaxation_times_at_300_K": {"frequency_THz": {"pure": 2.1}, "free_path_nm": {"pure": 840}}, "mean_scattering_rates_of_phonons_at_300_K_per_ns": {"0.5 THz": {"by_the_defects": 0.00051, "by_their_mass_alone": 1.6e-05, "by_their_bonds_alone": 0.0005, "in_the_pure_crystal": 0.75}, "1 THz": {"by_the_defects": 0.0082, "by_their_mass_alone": 0.00028, "by_their_bonds_alone": 0.0084, "in_the_pure_crystal": 4.4}, "1.5 THz": {"by_the_defects": 0.045, "by_their_mass_alone": 0.0018, "by_their_bonds_alone": 0.048, "in_the_pure_crystal": 3.4}, "2 THz": {"by_the_defects": 0.23, "by_their_mass_alone": 0.0088, "by_their_bonds_alone": 0.26, "in_the_pure_crystal": 3.5}, "3 THz": {"by_the_defects": 6.0, "by_their_mass_alone": 0.16, "by_their_bonds_alone": 6.7, "in_the_pure_crystal": 24}, "4 THz": {"by_the_defects": 7.5, "by_their_mass_alone": 0.17, "by_their_bonds_alone": 9.5, "in_the_pure_crystal": 120}}}, "lowest_resonance": "none up to 4.2 THz, below which over 90% of the pure crystal's heat is carried", "the_guest's_neighbours": [{"to": "4 P", "distance_Å": 2.35, "stretching_constant_eV_per_Å2": 7.4}], "Ga's_neighbours_in_the_pure_crystal": [{"to": "4 P", "distance_Å": 2.37, "stretching_constant_eV_per_Å2": 6.7}], "principal_stiffnesses_against_moving_that_atom_alone_eV_per_Å2": {"Ge": [13.8, 13.8, 13.8], "Ga in the pure crystal": [11.3, 11.3, 11.3]}}, "PBEsol": {"mean_conductivity_at_300_K_without_free_carriers_W_per_m_K": {"pure": 98.3, "1e17 per cm³": 98.3, "1e18 per cm³": 98.2, "1e19 per cm³": 97.3, "1e20 per cm³": 89.9, "1e21 per cm³": 61.1}, "defects_per_cm3_that_lower_it_by": {"a tenth": 1.2e+20, "half": "over 1e21"}, "with_1e20_defects_per_cm3": {"fall_at_300_K_percent": 8.5, "added_thermal_resistivity_at_300_K_m_K_per_kW": 0.95, "conductivity_at_300_K_with_part_of_the_scattering_W_per_m_K": {"the change of mass alone": 97.9, "the change of the bonds alone": 89.0}, "other_conductivities_W_per_m_K": {"at 200 K": {"pure": 168, "with_defects": 148}, "at 400 K": {"pure": 66.4, "with_defects": 62.3}, "at 600 K": {"pure": 38.3, "with_defects": 36.9}, "with boundaries that limit free paths to 20 nm, at 300 K": {"pure": 8.13, "with_defects": 7.76}, "with boundaries that limit free paths to 100 nm, at 300 K": {"pure": 22.0, "with_defects": 20.3}, "with boundaries that limit free paths to 1000 nm, at 300 K": {"pure": 56.3, "with_defects": 51.1}}, "below_which_half_of_the_heat_is_carried_by_relaxation_times_at_300_K": {"frequency_THz": {"pure": 2.0}, "free_path_nm": {"pure": 760}}, "mean_scattering_rates_of_phonons_at_300_K_per_ns": {"0.5 THz": {"by_the_defects": 0.00067, "by_their_mass_alone": 1.9e-05, "by_their_bonds_alone": 0.00065, "in_the_pure_crystal": 0.88}, "1 THz": {"by_the_defects": 0.011, "by_their_mass_alone": 0.00036, "by_their_bonds_alone": 0.011, "in_the_pure_crystal": 3.4}, "1.5 THz": {"by_the_defects": 0.061, "by_their_mass_alone": 0.0025, "by_their_bonds_alone": 0.067, "in_the_pure_crystal": 3.5}, "2 THz": {"by_the_defects": 0.5, "by_their_mass_alone": 0.015, "by_their_bonds_alone": 0.56, "in_the_pure_crystal": 5.6}, "3 THz": {"by_the_defects": 11, "by_their_mass_alone": 0.21, "by_their_bonds_alone": 12, "in_the_pure_crystal": 32}, "4 THz": {"by_the_defects": 12, "by_their_mass_alone": 0.19, "by_their_bonds_alone": 15, "in_the_pure_crystal": 110}}}, "lowest_resonance": "none up to 4 THz, below which over 90% of the pure crystal's heat is carried", "the_guest's_neighbours": [{"to": "4 P", "distance_Å": 2.36, "stretching_constant_eV_per_Å2": 6.8}], "Ga's_neighbours_in_the_pure_crystal": [{"to": "4 P", "distance_Å": 2.37, "stretching_constant_eV_per_Å2": 6.5}], "principal_stiffnesses_against_moving_that_atom_alone_eV_per_Å2": {"Ge": [12.5, 12.5, 12.5], "Ga in the pure crystal": [10.6, 10.6, 10.6]}}}, "agreement": "At 300 K, 1e20 of these defects per cm³ lower the mean conductivity by 7.5% in r²SCAN, 8.2% in HSE06 and 8.5% in PBEsol. So the methods roughly agree on the added resistivity, whose largest value is 1.21 times the smallest. Beside that of the Ga that it replaces, the guest's mean stiffness is 21% higher in r²SCAN, 22% higher in HSE06 and 18% higher in PBEsol. In every method the change of the bonds alone scatters more than that of mass. None of them has a resonance in the range that was searched.", "structure": {"host": {"cell_in_Å": {"r²SCAN": {"a": 5.467}, "HSE06": {"a": 5.463}, "PBEsol": {"a": 5.474}}, "sites_in_r²SCAN": [["Ga", "4a", 0.0, 0.0, 0.0], ["P", "4c", 0.25, 0.25, 0.25]], "starting_structure": "a measured one from the Crystallography Open Database"}, "the_guest's_place_in_r²SCAN_as_fractions_of_the_cell": [0.0, 0.0, 0.0], "nearby_atoms_in_r²SCAN_in_Å_from_the_guest_with_x_along_a_and_y_in_the_plane_of_a_and_b": [["Ge", 0.0, 0.0, 0.0], ["P", 1.36, 1.36, 1.36], ["P", -1.36, -1.36, 1.36], ["P", -1.36, 1.36, -1.36], ["P", 1.36, -1.36, -1.36], ["Ga", 2.74, 2.74, -0.03], ["Ga", -2.74, -2.74, -0.03], ["Ga", -2.74, -0.03, -2.74], ["Ga", 0.03, 2.74, -2.74], ["Ga", 2.74, -0.03, 2.74], ["Ga", 0.03, -2.74, 2.74], ["Ga", 2.74, -2.74, 0.03], ["Ga", -0.03, -2.74, -2.74], ["Ga", 2.74, 0.03, -2.74], ["Ga", -2.74, 2.74, 0.03], ["Ga", -2.74, 0.03, 2.74], ["Ga", -0.03, 2.74, 2.74]]}, "notes": {"on all the methods": ["These values are for this defect alone, spread at random, with no clusters or precipitates. The higher concentrations may be far more than the crystal can dissolve.", "A charged defect comes with free carriers or with other defects that balance its charge, and their own scattering is left out, as is any heat that carriers conduct. For a shallow dopant, the free carriers can scatter more than the dopant does.", "The charge's pull on the ions is included only within the supercell. In 16 tests in r²SCAN, carrying it on to 11 Å by Coulomb's law typically raised the added resistivity by about 10% (from −4 to +21%), so it's probably a little low here, unless other charges screen that pull. The rates at the lowest frequencies typically rose by half, and at most nearly threefold, while some others fell. In 56 more tests it moved the lowest resonance by over 10% in about a tenth, and at most by a factor of two.", "Spin–orbit coupling is left out.", "In r²SCAN, the added resistivity at 1e20 per cm³ changes by under 0.1% without the finest mesh of wavevectors, by relaxation times, and by 7.3% if the second neighbours' own force constants come from the strain alone.", "The pure crystal's own force constants and scattering rates were calculated once beforehand, in 113 core-hours, which the runs below leave out.", "VASP prints its BRMIX warning once in a charged cell's first, rough run, since that starts from neutral atoms' density. That one is harmless."]}, "run_times": ["r²SCAN relaxation in VASP, 2 runs (64 to 216 atoms): 286 to 523 s each on 32 vCPUs (AMD EPYC).", "r²SCAN relaxation in VASP (64 atoms): 40 s on 16 vCPUs (AMD EPYC).", "r²SCAN force constants in VASP (64 atoms): 547 s on 16 vCPUs (AMD EPYC).", "the change in the force constants, and the supercell's stability, 4 runs: 1 to 2 s each on 4 vCPUs (Intel Xeon).", "r²SCAN force constants in VASP, 2 runs (216 atoms): 1,049 to 1,075 s each on 32 vCPUs (AMD EPYC, Intel Xeon).", "the T-matrix, and the Boltzmann equation in phono3py, 3 runs: 300 to 327 s each on 16 vCPUs (AMD EPYC, Intel Xeon).", "the scattering's phase shifts, for any resonances, 3 runs: 92 to 110 s each on 16 vCPUs (AMD EPYC).", "HSE06 relaxation in VASP (64 atoms): 294 s on 16 vCPUs (AMD EPYC).", "HSE06 force constants in VASP (64 atoms): 1,130 s on 16 vCPUs (AMD EPYC).", "PBEsol relaxation in VASP (64 atoms): 50 s on 16 vCPUs (AMD EPYC).", "PBEsol force constants in VASP (64 atoms): 215 s on 16 vCPUs (Intel Xeon)."]}